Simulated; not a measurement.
{"formula": "Ta2Se8I", "space_group": "I422", "property": "relaxed structure and formation energy", "method": {"name": "r²SCAN+rVV10", "program": "dft"}, "notes": ["A learned potential took the relaxation's first steps, and DFT finished it. No distortion of lower symmetry was looked for, except any that an order of spins or orbitals brings, so the crystal may be unstable against one.", "The values with spin–orbit coupling rest on a further run, with no atom moved. All the others leave it out.", "The hull is built from a list of measured and predicted phases of these elements, in the same method. Most of those were relaxed by a learned potential and then loosely by DFT, which in a few left the potential's cell as it was.", "In our tests the cohesive energies of 22 transition metals missed by 0.4 eV per atom on average, and a compound carries its elements' errors in proportion.", "A label such as Ta1 counts that element's sites, in the structure's order.", "The formation energy is relative to bcc Ta, trigonal Se and solid I₂.", "Our list of phases has no other structure of this formula, so none was compared."], "caution": "Some of these results are doubtful; see the notes after them.", "values": {"formation_energy_eV_per_atom": -0.585, "energy_above_hull_meV_per_atom": 0, "cohesive_energy_eV_per_atom": 4.2, "band_gap_eV": 0.0, "states_at_fermi_level_per_eV_per_atom": 0.08, "unenhanced_sommerfeld_coefficient_mJ_per_K2_per_mol_of_atoms": 0.19, "density_g_per_cm3": 6.36, "volume_Å3_per_atom": 26.6, "magnetic_order": "none", "formation_energy_with_spin_orbit_eV_per_atom": -0.579, "band_gap_with_spin_orbit_eV": 0.0, "states_at_fermi_level_with_spin_orbit_per_eV_per_atom": 0.08, "dimensions_of_bonding": 3, "is_polar": false, "nearest_neighbours_Å": {"Se–Se": 2.41, "Ta–Se": 2.6, "Se–I": 3.23}, "neighbours": {"Ta1": "8 Se (4 at 2.62 and 4 at 2.68 Å) and 2 Ta at 3.21 Å", "Ta2": "8 Se (4 at 2.60 and 4 at 2.71 Å) and 2 Ta at 3.21 Å", "Se1": "1 Se at 2.41 Å and 2 Ta at 2.60 and 2.68 Å", "Se2": "1 Se at 2.41 Å, 2 Ta at 2.62 and 2.71 Å and 1 I at 3.23 Å", "I": "4 Se at 3.23 Å [ISe₄ square]"}, "lowest_mixture_of_other_formulas": [{"formula": "Ta3Se12I", "space_group": "P4/mnc", "share_of_atoms": 0.97, "formation_energy_eV_per_atom": -0.588, "structure_is_from": "the Materials Project"}, {"formula": "I2", "share_of_atoms": 0.03}], "energy_above_that_mixture_meV_per_atom": -15}, "measured": ["Measured: band gap 0.26 eV (Peierls gap 2Δ of the charge-density-wave state).", "Measured: band gap 0.26 eV (Peierls (CDW) gap 2Δ, below the Peierls transition, resistivity).", "Measured: optical gap 0.25 eV (charge density wave state, full gap 2Delta, optical conductivity)."], "structure": {"cell": {"a": 9.555, "c": 12.823}, "sites": [["Ta", "4c", 0, 0.5, 0], ["Ta", "4d", 0, 0.5, 0.25], ["Se", "16k", 0.046, 0.2853, 0.3696], ["Se", "16k", 0.121, 0.3127, 0.8804], ["I", "4e", 0, 0, 0.1542]], "relaxed_in": "r²SCAN+rVV10", "before_relaxation": {"source": "a calculated one from the Materials Project", "space_group": "I422", "cell": {"a": 9.792, "c": 12.996}, "sites": [["Ta", "4c", 0, 0.5, 0], ["Ta", "4d", 0, 0.5, 0.25], ["Se", "16k", 0.0455, 0.29, 0.3698], ["Se", "16k", 0.1184, 0.3155, 0.8801], ["I", "4e", 0, 0, 0.1545]]}}, "notes_on_the_results": {"notes": ["The states at the Fermi level are averaged over about 0.1 eV. Its bands overlap so little that this average may be what gives it most of them, so they and the Sommerfeld coefficient are only rough.", "Through its 8 Se, each Ta shares faces with 2 Ta. That count leaves out I.", "The relaxed crystal is itself among the listed phases, one from the Materials Project, and the Materials Project or the COD lists a sample in its space group.", "No lower state came from starting with parallel spins.", "It has no gap, as the valence and conduction bands overlap, by at least 0.04 eV.", "With spin–orbit coupling it has no gap, as the valence and conduction bands overlap by at least 0.02 eV. Without it there is none, as they overlap by at least 0.04 eV. The two overlaps come from different k-points, so a change in them needn't all be the coupling's.", "Its bands, in r²SCAN+rVV10, touch or overlap only slightly, and that functional can close a real gap."], "on_the_method": {"known_error": "On compounds with a large volume per atom in our tests, it missed measured formation enthalpies by 0.06 eV per atom and volumes by 1.7% on average. Its competing phases and elements may have used any of our builds. Put on one zero, their energies agreed within 0.13 meV per atom in nine of ten, but about one magnetic run in fifty ended in another state."}}, "run_times": {"relaxation_and_ground_state": ["The learned potential PET-MAD, first guess at the structure, which DFT may not use (22 atoms): 9 s on 4 vCPUs (AMD EPYC).", "r²SCAN+rVV10 single point, 2 runs (22 atoms): 42 s (16 k-points, spin-polarised) and 45 s (4×4×4 k-mesh) on 4 vCPUs (AMD EPYC).", "r²SCAN+rVV10 single point, 3 runs (22 atoms, 75 k-points, light settings): from 13 s to 31 s (spin-polarised) on 16 vCPUs (AMD EPYC), summing to 65 s.", "r²SCAN+rVV10 relaxation, 2 runs (22 atoms): 22 s (3×3×3 k-mesh, 7 steps) and 49 s (192 k-points, 5 steps) on 16 vCPUs (AMD EPYC).", "r²SCAN+rVV10 single point with band energies, 4 runs (22 atoms, 75 k-points): from 25 s (bands at 15 k-points) to 77 s (bands at 147 k-points) on 16 vCPUs (AMD EPYC), summing to 3.0 min.", "r²SCAN+rVV10 single point with density of states (22 atoms, 45 k-points, 360-point k-mesh for the density of states): 53 s on 16 vCPUs (AMD EPYC).", "r²SCAN+rVV10+SOC single point with density of states (22 atoms, 45 k-points, 360-point k-mesh for the density of states): 12 min on 16 vCPUs (AMD EPYC).", "r²SCAN+rVV10+SOC single point with band energies (22 atoms, 45 k-points, bands at 10 k-points): 53 s on 16 vCPUs (AMD EPYC).", "Together these used 5.3 vCPU-hours."]}}